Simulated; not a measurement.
{"formula": "AgGa(IO3)4", "space_group": "P-1", "property": "spin–orbit splittings at the band edges", "method": {"name": "r²SCAN with spin–orbit coupling", "program": "dft", "known_error": "In our tests on 11 semiconductors with no atom heavier than tellurium, r²SCAN's split-off energies were typically 5% under the measured ones (in Carrier and Wei, arXiv:cond-mat/0403409), while its gaps are usually too narrow, and its spin splittings have had only one test against measurement (Sakano et al., arXiv:1205.3005)."}, "notes": ["The bands, and so the gap, were made self-consistent with spin–orbit coupling, with no atom moved.", "The crystal has an inversion, which with time reversal keeps every level twofold, so no band's spins are split.", "Coordinates of k are in the reciprocal axes of the conventional cell.", "The remaining notes are on the crystal's structure and ground state.", "r²SCAN+rVV10 puts Cu's and Ag's filled d levels too high, so such a compound's gap is typically 0.8 to 1.5 eV too narrow, and can close.", "With spin–orbit coupling a gap in r²SCAN+rVV10 is usually too narrow, so it needn't be nearer the real one than the gap without."], "caution": "The crystal's structure or ground state is in some doubt; see the notes after the results.", "structure": {"cell": {"a": 7.045, "b": 7.531, "c": 9.973, "alpha": 87.41, "beta": 78.02, "gamma": 79.03}, "sites": [["Ag", "2i", 0.1013, 0.3585, 0.0753], ["Ga", "2i", 0.4218, 0.4919, 0.7771], ["I", "2i", 0.1595, 0.1854, 0.7433], ["I", "2i", 0.2391, 0.7269, 0.4888], ["I", "2i", 0.2916, 0.2241, 0.3527], ["I", "2i", 0.3478, 0.8376, 0.0115], ["O", "2i", 0.0643, 0.2109, 0.2986], ["O", "2i", 0.0954, 0.783, 0.2708], ["O", "2i", 0.1182, 0.1079, 0.9217], ["O", "2i", 0.1633, 0.4208, 0.79], ["O", "2i", 0.1859, 0.3466, 0.5123], ["O", "2i", 0.218, 0.966, 0.5121], ["O", "2i", 0.2651, 0.6843, 0.9069], ["O", "2i", 0.3304, 0.4252, 0.2417], ["O", "2i", 0.3831, 0.6631, 0.6238], ["O", "2i", 0.4559, 0.3306, 0.9345], ["O", "2i", 0.4588, 0.7121, 0.3485], ["O", "2i", 0.4796, 0.0708, 0.1249]], "relaxed_in": "r²SCAN+rVV10", "starting_structure": "a measured one from the Crystallography Open Database"}, "values": {"r²SCAN_gap_without_the_coupling_eV": 3.14, "r²SCAN_gap_with_the_coupling_eV": 3.03, "valence_top_at": "zone-boundary point k = (0.5, 0, 0.5)", "conduction_bottom_at": "near k = (0.46, 0.06, 0.52)", "valence_spin_splitting_meV": 0, "valence_spin_splitting_coefficient_α_eV_Å": 0, "conduction_spin_splitting_meV": 0, "conduction_spin_splitting_coefficient_α_eV_Å": 0}, "ground_state": {"method": "r²SCAN+rVV10", "program": "dft", "energy_above_hull_meV_per_atom": 0, "magnetic_order": "none"}, "notes_on_the_results": {"notes": ["Without the coupling, neither edge is a threefold level that lies clear of the other bands, so no split-off energy is given.", "The remaining notes are on the crystal's structure and ground state.", "The ground state's band edges weren't searched for again with spin–orbit coupling, so its gap with that may be too wide."]}, "run_times": {"this_property": ["r²SCAN single point, 2 runs (36 atoms): 13 s (24 k-points) and 25 s (80 k-points) on 16 vCPUs (AMD EPYC).", "r²SCAN single point with band energies, 3 runs (36 atoms, 24 k-points): from 25 s (bands at 24 k-points) to 39 s (bands at 108 k-points) on 16 vCPUs (AMD EPYC), summing to 95 s.", "r²SCAN+SOC single point with band energies (36 atoms, 24 k-points, with a search for the band edges over many further k-points): 34 s on 16 vCPUs (AMD EPYC).", "Together these used 45 vCPU-minutes."]}}